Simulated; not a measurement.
{"fragment": "AlH3Br", "formula": "AlH3Br", "face": "D0₂₃-ZrAl₃(110)", "about": "Part of a network of reactions for the thermal atomic layer deposition of ZrAl3 on itself. The slab was cut from the crystal at rev-vdW-DF2's lattice (a = 4.007, c = 17.296 Å), and is 8.6 Å thick, with its lowest 57% of atoms held and Al outermost. In rev-vdW-DF2 it had the lowest surface energy of 26 endings of 5 low-index faces that aren't polar, each in its smallest cell, at chemical potentials midway between those of the film's equilibria with its two neighbouring solids. In rev-vdW-DF2's tests of this slab with Cl, CO and an adatom, a finer k-mesh than the energies' moved an energy of adsorption by up to 0.03 eV (1.9%), a wider cell (where the site was the same) by 0.01 eV (0.7%), and more held layers by 0.05 eV (3.6%), where the percentages are of those energies' mean size. The film is taken to be this form of the crystal, though it may grow in another, or be amorphous.", "method": "Plane-wave PAW DFT. rev-vdW-DF2 made the structures and vibrations, from starts that learned potentials proposed, and r²SCAN+rVV10, optB88-vdW and RPBE are single points on those structures. optB88-vdW is close kin to rev-vdW-DF2, so their agreement shows little, and RPBE has no dispersion, so it binds large fragments too weakly. A star marks what is adsorbed. Each fragment is alone in its cell on a clean face, where a film that grows is crowded and rough. Energies are electronic, with no zero-point energy unless they say so. The slab is Al66Zr18, with its lowest 48 atoms held, in a cell of 1.47 nm² by 25 Å, with a dipole correction. Its k-mesh is 2×2 shifted for structures and 3×3 shifted for energies, which are extrapolated from a Gaussian smearing of 0.2 eV. Each energy had a search for lower electronic states. rev-vdW-DF2's also tested for a magnet, and the other methods have spin only where it found one. Free molecules and solids were relaxed in rev-vdW-DF2 too, in cells and meshes of their own, and each method has one cutoff for them and the slab. Atoms count as bonded within 1.22 times the sum of their covalent radii plus 0.1 Å, and hollows of different stacking aren't told apart. Wavenumbers are with the slab held still, so by the reduced mass the stretch of a bond to one of its atoms is too low, by up to about half where that atom is much the lighter.", "search": "The learned potential PET-MAD relaxed 40 starts, which were made by docking it at random sites. It then tried 16 changes to the lowest. Another learned potential relaxed 96 more starts. DFT relaxed 5 of the proposed structures.", "known_errors": ["Against 9 binding energies of H, O and small molecules on Ru, Rh and Ir, derived from measurements, the mean absolute error was 0.33 eV (29% of the mean size) in rev-vdW-DF2, 0.49 (43%) in r²SCAN+rVV10, 0.33 (29%) in optB88-vdW and 0.29 (25%) in RPBE. In rev-vdW-DF2, all of them were too strong. RPBE's error is mostly that of NH₃ and two alkanes, which it binds too weakly or not at all. In rev-vdW-DF2, 7 differences between them of over 0.2 eV (0.61 on average) were 25% off, and 100% had the right sign. So rev-vdW-DF2 missed our pass mark (0.2 eV and 25%, with differences under 50% off and 85% right in sign). Trends between faces are barely tested. No measured case had a halogen, a precursor or a large ligand, or was on Mo or a compound.", "In all 26 whole reactions that were checked against tabulated enthalpies (of metal halides, carbonyls and RuO₄), all four methods put the way from the gaseous precursor to the film too far uphill, by a mean 1.6 to 1.9 eV a molecule (47% to 57% of the mean size). Their spread doesn't show this error, and how it's shared among the steps is unknown.", "A random 75 early fragments were searched again, about three times as hard and from another seed. In rev-vdW-DF2 that found a state over 0.1 eV lower (3% of a mean formation energy) in 6 of them, by at most 0.8 eV. The larger ones among them had had about 50 to 65 starts on PET-MAD, where later ones have 112."], "first_starts_that_became_something_else_on_PET-MAD": {"AlH2Br* + H*": 10, "AlH3* + Br*": 4, "AlHBr* + 2 H*": 2}, "formation_energy_eV": {"reaction": "Al(solid) + HBr(g) + H2(g) → AlH3Br*", "rev-vdW-DF2": -2.39, "r²SCAN+rVV10": -2.57, "optB88-vdW": -2.53, "RPBE": -1.78, "range": "0.79 eV, 34% of their mean size (0.18 eV without RPBE)", "signs": "agree"}, "in_rev-vdW-DF2": {"bonded": "Al to 4 Al and 1 Zr; Br to 1 Al; H to 1 Al (×3)", "bonds_to_the_slab_Å": {"Al1–Al(s)": [2.73, 2.79, 2.81, 2.95], "Al1–Zr(s)": [2.82], "Br2–Al(s)": [2.61], "H3–Al(s)": [1.84], "H4–Al(s)": [1.75], "H5–Al(s)": [1.76]}, "own_bonds_Å": {"Al1–Br2": 2.53, "Al1–H3": 1.76, "Al1–H4": 1.85, "Al1–H5": 1.87}, "bader_charge_e": -1.8, "bader_charges_e": {"Al1": 1.43, "Br2": -0.79, "H3": -0.82, "H4": -0.82, "H5": -0.81}, "work_function_eV": {"clean": 4.21, "with_it": 4.47}, "d_band_centre_of_the_bonded_atoms_when_clean_eV": 1.24, "largest_move_of_a_slab_atom_Å": 0.19, "wavenumbers_cm-1": "55 58 117 203 236 282 560 633 723 797 900 1025 1230 1233 1286", "poses_and_their_eV_above_it_on_the_structures_mesh": [["Al to 4 Al and 1 Zr; Br to 1 Al; H to 1 Al (×3)", 0.0], ["Al to 2 Al and 1 Zr; H to 1 Al (×2); H to 1 Al and 1 Zr", 0.03], ["Al to 2 Al and 1 Zr; H to 1 Al (×2); H to 1 Al and 1 Zr", 0.09], ["Al to 2 Al and 1 Zr; Br to 1 Al; H to 1 Al; H to 1 Al and 1 Zr", 0.15]], "structure_Å": "Al1 0.00 0.00 1.20; Br2 2.14 0.11 2.54; H3 -1.72 0.03 1.53; H4 -0.14 1.82 1.49; H5 0.07 -1.82 1.65; Zr(s) 0.27 -0.14 -1.61; Al(s) 2.67 -0.53 0.06; Al(s) 0.65 -2.51 0.14; Al(s) -2.34 0.31 -0.18; Al(s) -0.27 2.42 -0.15"}, "doubts": ["Some of these results are doubtful; see the notes after them."], "notes_on_the_results": {"doubts": ["In DFT 1 of its 5 starts didn't stay whole, and the lowest of those became AlH2Br* + H*, so this minimum may be a high and short-lived one, whose energy is no guide to how strongly the face binds it."]}, "run_times": ["a search for a fragment's poses with the learned potential PET-MAD (89 atoms): 268 s on 16 vCPUs (Intel Xeon).", "relaxations with a learned potential, and not DFT (89 atoms): 15 s on one shared H100.", "rev-vdW-DF2 relaxation of a slab, 6 runs (84 to 89 atoms): 34 to 468 s each on 16 vCPUs (AMD EPYC, Intel Xeon).", "rev-vdW-DF2 single point on a slab, with a search for lower electronic states, 4 runs (84 to 89 atoms): 63 to 708 s each on 16 vCPUs (AMD EPYC, Intel Xeon).", "r²SCAN+rVV10 single point on a slab, with a search for lower electronic states, 2 runs (84 to 89 atoms): 92 to 99 s each on 16 vCPUs (AMD EPYC).", "optB88-vdW single point on a slab, with a search for lower electronic states, 2 runs (84 to 89 atoms): 50 to 56 s each on 16 vCPUs (AMD EPYC).", "RPBE single point on a slab, with a search for lower electronic states, 2 runs (84 to 89 atoms): 31 to 55 s each on 16 vCPUs (AMD EPYC, Intel Xeon).", "rev-vdW-DF2 force constants of an adsorbate by finite differences in the DFT code (89 atoms): 298 s on 16 vCPUs (AMD EPYC)."]}